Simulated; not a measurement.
{"material": "perovskite SrTiO₃ with 1 Mg for Ti and 1 W for Ti in 4 formula units, in the lowest arrangement found, stress-free", "wanted": "its permittivity, soft modes and gap, as a capacitor's dielectric", "series": ["perovskite SrTiO₃ with 1 Mg for Ti in 4 formula units, made neutral, in the lowest arrangement found, stress-free: what makes it neutral changes", "perovskite SrTiO₃ with n times 1 Mg for Ti and 1 W for Ti, in the lowest arrangement found, stress-free: the share changes"], "method": "Plane-wave PAW DFT in VASP 6.6.1 (a patched build, r10), at 0 K and without spin, in a neutral periodic cell, Sr₄Ti₂MgWO₁₂. It has a cutoff of 600 eV, mostly the GW potentials, a correction for Pulay stress, and 16 k-points, moved a quarter of a step off Γ. The learned potential PET-MAD relaxed all 3 distinct arrangements of the added and missing atoms. It then searched for distortions from 40 shaken starts, and PBEsol relaxed its lowest minimum. As the cell repeats, its added Mg and W atoms form endless sheets of sites under 4 Å apart. Each functional relaxed the atoms and the lattice itself, and went on downhill wherever a vibration at Γ was unstable, alone or with a strain, whose stiffness was taken from the learned potential. So only distortions with this cell's period were tried. Force constants are by central differences: along all 57 directions in PBEsol, and along the soft and polar ones (15 in r²SCAN+rVV10 and 18 in the LDA) in the others, with PBEsol's between the rest. Optical permittivities and Born charges are by perturbation theory, which VASP doesn't have for meta-GGAs. So each permittivity that is labelled r²SCAN+rVV10 has that functional's structure and forces, but PBEsol's optical part and Born charges on that structure. For fields of 1 MV/cm, the atoms are relaxed at fixed strain under the field's forces on their zero-field Born charges, with the symmetry that the field leaves. Gaps are on a finer mesh through Γ. A hybrid's is for the r²SCAN+rVV10 structure, as PBEsol's gap there plus the hybrid's change from it on a coarse mesh. The dielectric-dependent hybrid is PBE0 with its share of exact exchange set to 1 over PBEsol's mean optical permittivity there.", "definitions": "Permittivities are relative and at fixed strain, for one domain with classical ions at 0 K, and have no part from moving walls, hopping defects or carriers. a, b and c are the conventional axes of the ideal perovskite structure, as this cell deforms them. Where it shears them, values along a, b and c are along the three perpendicular directions that lie nearest to them. A mean is a third of the trace. A numerical range is for every force constant being 0.1 eV/Å² stiffer or softer, and a permittivity is given as over a value where a direction that carries a dipole is too flat to resolve. The permittivity between two fields is the change in electric displacement over the change in field, each applied to the relaxed cell. An axis's soft mode is the lowest transverse vibration that gives at least a tenth of the ions' permittivity along it, or else the one that gives most. Where several give about a tenth, a slight change in the forces can change which that is. A negative frequency is an imaginary one. A polar distortion is one that allows a polarisation which the ions on their ideal sites wouldn't, and may be only a dopant's off-centring. Shifts are from the nearest ideal sites, less the anions' mean shift. Their polarisation has no part from the electrons, and includes that of the atoms that move around a dopant or vacancy, which isn't ferroelectricity. Space groups hold within 0.012 Å, and coordinations are Hoppe's effective ones. A cell's framework is the bonds of the cations on Ti's sites, up to 1.3 times each one's mean length. The cell counts as its phase while it keeps most of the ideal framework's bonds, gains few others, and keeps roughly its shape, so it may be tilted, distorted, or rebuilt around a dopant.", "known_errors": ["Against measurements, where the first method is judged by marks that were set beforehand. In these checks alone, a cell with any polar distortion counts as having a 1/ε of 0, since none of the measured crystals is ferroelectric.", "1/ε of titanates and KTaO₃ at room temperature, in r²SCAN+rVV10, PBEsol and the LDA: 5 values are off by a mean 46%, 61% and 32%, or with signs −43%, −61% and −12% (mark 20%). That misses. Scored again afterwards, with each polar cell's own permittivity: 5 values are off by a mean 36%, 42% and 32%, or with signs −33%, −41% and −12%.", "1/ε of rutile, titanates and BaZrO₃ under 50 K, in r²SCAN+rVV10, PBEsol and the LDA: 6 values are off by a mean 32%, 49% and 31%, or with signs −27%, −49% and −2.7% (mark 20%). That misses.", "1/ε between undoped oxides or their axes, in r²SCAN+rVV10, PBEsol and the LDA: 20 changes are off by 23%, 24% and 26% of their mean size (mark 50%); the sign is right in 20, 20 and 20 of 20 (mark 80%). That passes. Scored again afterwards, with each polar cell's own permittivity: 20 changes are off by 24%, 26% and 26% of their mean size; the sign is right in 20, 19 and 20 of 20.", "1/ε with doping or alloying, in rutile, perovskites and MgO, where Al in rutile has only a sign, in r²SCAN+rVV10, PBEsol and the LDA: 7 changes are off by 132%, 122% and 136% of their mean size (mark 50%); the sign is right in 8, 5 and 7 of 10 (mark 80%). That misses. Scored again afterwards, with each polar cell's own permittivity: 7 changes are off by 62%, 72% and 63% of their mean size; the sign is right in 8, 6 and 7 of 10.", "Whether a crystal, alloy or strained film is ferroelectric when cold, in r²SCAN+rVV10, PBEsol and the LDA: it's right in 17, 15 and 17 of 19 (mark 80%). That passes.", "SrTiO₃'s permittivity between ±1 MV/cm at room temperature, from a fit that is probably extrapolated, and which of two directions in rutile a field lowers more, in r²SCAN+rVV10, PBEsol and the LDA: 1 value is off by 39%, 54% and 17%, or with signs 39%, 54% and 17% (mark 30%); the sign is right in 1, 1 and 1 of 1 (mark 100%). That misses.", "Undoped oxides' soft modes at room temperature, in r²SCAN+rVV10, PBEsol and the LDA: 11 values are off by a mean 17%, 27% and 15%, or with signs −14%, −27% and −9% (mark 15%). That misses.", "Undoped oxides' lattice constants at room temperature, in r²SCAN+rVV10, PBEsol and the LDA: 12 values are off by a mean 0.2%, 0.3% and 1.2%, or with signs −0.2%, −0.3% and −1.2% (mark 0.5%). That passes.", "Undoped oxides' optical permittivity, which for the first method is PBEsol's on its structure, in r²SCAN+rVV10, PBEsol and the LDA: 7 values are off by a mean 15%, 16% and 15%, or with signs 15%, 16% and 15% (mark 10%). That misses.", "Undoped oxides' gaps, mostly optical ones, in HSE06, the dielectric-dependent hybrid, r²SCAN+rVV10, PBEsol and the LDA: 18 values are off by a mean 8%, 6%, 29%, 42% and 40%, or with signs −2.6%, 3.0%, −29%, −42% and −40% (mark 10%); 11 changes are off by 38%, 20%, 38%, 48% and 43% of their mean size (mark 50%); the sign is right in 10, 11, 10, 9 and 10 of 11 (mark 80%). That passes.", "Undoped SrTiO₃ is slightly ferroelectric here in r²SCAN+rVV10 and PBEsol, but not in the LDA, so a change that undoes this can raise its permittivity. The real crystal isn't polar even when cold, because of its ions' quantum motion, which is left out here.", "A ferroelectric cell's permittivity is that of one frozen domain. So a dopant or strain that makes it more polar can lower it here, and yet raise it at room temperature, by bringing the Curie point nearer. No such permittivity has a check against measurements.", "A finer k-mesh moved a soft mode's force constant by up to 0.1 eV/Å² in rutile, anatase and SrTiO₃, which is about 3% of a permittivity of 100, and 30% of one of 1,000. Equivalent axes can differ by as much. Four cases were repeated whole on finer meshes, which moved their gaps by under 1%.", "In the first 63 repeats in Quantum ESPRESSO, with other potentials, PBEsol's 1/ε differed by a median 3%. Soft crystals differed more: KTaO₃'s permittivity was about 330 here and 2,500 there, and BaO's 109 and 75.", "A doped cell is one arrangement, and not an average over them. So the arrangement, and the cell's shape, can decide the sign of a change, and of a trend with the share.", "The learned potential slightly favours polar forms. Of the first 135 cells that were searched again from another seed, two ended lower, by 1 and 4 meV per formula unit. "], "doubts": ["Some of these results are doubtful; see the notes after them."], "static_permittivity_along_a_b_c": {"r²SCAN+rVV10": [170, 171, 129], "PBEsol": [288, 257, 149], "LDA": [109, 109, 76.9]}, "mean_static_permittivity": {"r²SCAN+rVV10": 157, "PBEsol": 231, "LDA": 98.2}, "principal_static_permittivities": {"r²SCAN+rVV10": [129, 167, 174], "PBEsol": [136, 268, 290], "LDA": [76.8, 107, 110]}, "optical_permittivity_along_a_b_c": {"PBEsol on the r²SCAN+rVV10 structure": [5.37, 5.37, 5.31], "PBEsol": [5.36, 5.36, 5.3], "LDA": [5.4, 5.4, 5.35]}, "along a (the most polarisable axis in PBEsol)": {"static_permittivity's_numerical_range": {"r²SCAN+rVV10": [154, 192], "PBEsol": [241, 359], "LDA": [102, 117]}, "permittivity_between_fields_of_±1_MV_per_cm": {"r²SCAN+rVV10": 105, "PBEsol": 120, "LDA": 89.5}, "polarisation_gained_in_each_field_uC_per_cm2": {"r²SCAN+rVV10": [9.18, 9.18], "PBEsol": [10.49, 10.49], "LDA": [7.83, 7.83]}, "energy_stored_in_each_field_J_per_cm3": {"r²SCAN+rVV10": [3.72, 3.72], "PBEsol": [3.82, 3.82], "LDA": [3.56, 3.56]}}, "soft_mode_along_a_b_c_per_cm": {"r²SCAN+rVV10": [75, 75, 81], "PBEsol": [59, 61, 61], "LDA": [82, 82, 101]}, "its_share_of_the_ions'_permittivity": {"r²SCAN+rVV10": [0.29, 0.43, 0.83], "PBEsol": [0.83, 0.74, 0.22], "LDA": [0.24, 0.15, 0.69]}, "the_cell's_lowest_and_highest_optical_vibration_per_cm": {"PBEsol": [34, 852]}, "gap_eV": {"r²SCAN+rVV10": 2.56, "PBEsol": 2.14, "LDA": 2.2, "HSE06": 3.69, "dielectric-dependent hybrid": 3.86}, "dielectric-dependent_hybrid's_share_of_exact_exchange": 0.187, "space_group": {"r²SCAN+rVV10": "P-1", "PBEsol": "P-1", "LDA": "P-1"}, "a_b_c_A": {"r²SCAN+rVV10": [3.909, 3.909, 3.949], "PBEsol": [3.906, 3.912, 3.943], "LDA": [3.864, 3.864, 3.918]}, "angles_deg": {"r²SCAN+rVV10": [90.0, 90.0, 90.0], "PBEsol": [89.8, 90.1, 90.0], "LDA": [90.0, 90.0, 90.0]}, "volume_per_formula_unit_A3": {"r²SCAN+rVV10": 60.35, "PBEsol": 60.25, "LDA": 58.51}, "mean_polar_shift_of_Ti_along_a_b_c_A": {"r²SCAN+rVV10": [0.0, 0.0, 0.0], "PBEsol": [0.0, 0.0, 0.0], "LDA": [0.0, 0.0, 0.0]}, "mean_angle_at_the_anions_that_join_octahedra_deg": {"r²SCAN+rVV10": 171.3, "PBEsol": 168.4, "LDA": 169.0}, "what_explains_them_in_r²SCAN+rVV10": {"by_element": {"Sr": {"mean_bond_A": 2.737, "shortest_bond_A": 2.608, "coordination": 11.1, "largest_shift_A": 0.05, "mean_PBEsol_born_charge_along_a_b_c_e": [2.54, 2.54, 2.61]}, "Ti": {"mean_bond_A": 1.951, "shortest_bond_A": 1.899, "coordination": 5.9, "largest_shift_A": 0.0, "mean_PBEsol_born_charge_along_a_b_c_e": [7.03, 7.03, 5.83]}, "Mg": {"mean_bond_A": 2.057, "shortest_bond_A": 2.05, "coordination": 6.0, "largest_shift_A": 0.0, "mean_PBEsol_born_charge_along_a_b_c_e": [2.76, 2.76, 2.78]}, "W": {"mean_bond_A": 1.912, "shortest_bond_A": 1.896, "coordination": 6.0, "largest_shift_A": 0.0, "mean_PBEsol_born_charge_along_a_b_c_e": [6.64, 6.64, 9.15]}, "O": {"largest_shift_A": 0.31, "mean_PBEsol_born_charge_along_a_b_c_e": [-2.8, -2.8, -2.83]}}, "framework's_bonds": {"ideal": 24, "lost": 0, "new": 0}, "valence_edge": {"over_the_mean_potential_at_the_oxygen_cores_eV": 122.13, "elements'_shares": {"O": 0.96}}, "conduction_edge": {"over_the_mean_potential_at_the_oxygen_cores_eV": 124.69, "elements'_shares": {"Ti": 0.95}}}, "changes": {"from": "perovskite SrTiO₃, stress-free", "1000 over the mean static permittivity": {"r²SCAN+rVV10": 4.9, "PBEsol": 1.2, "LDA": 8.7, "methods_agree_on_the_sign": "yes"}, "the permittivity between fields of ±1 MV/cm along the most polarisable axis": {"r²SCAN+rVV10": -134.0, "PBEsol": -147.0, "LDA": -105.5, "methods_agree_on_the_sign": "yes"}, "the gap, in eV": {"r²SCAN+rVV10": 0.18, "PBEsol": 0.02, "LDA": 0.22, "HSE06": 0.2, "dielectric-dependent hybrid": 0.44, "methods_agree_on_the_sign": "too close to tell"}}, "r²SCAN+rVV10_structure": {"cell_A": [[3.909, 3.909, 0.001], [3.909, -3.909, 0.0], [-0.001, -0.002, -7.898]], "fractional_positions": {"Sr": "0.9999 0.9997 0.5062; 0.0001 0.0003 0.9938; 0.4998 0.5001 0.5062; 0.5002 0.4999 0.9938", "Ti": "0.0000 0.5000 0.7500; 0.5000 0.0000 0.7500", "Mg": "0.0000 0.5000 0.2500", "W": "0.5000 0.0000 0.2500", "O": "0.0001 0.5023 0.5096; 0.9999 0.4977 0.9904; 0.2712 0.2623 0.7490; 0.5000 0.9977 0.4967; 0.2220 0.2008 0.2509; 0.5000 0.0023 0.0033; 0.2377 0.7712 0.7511; 0.2992 0.7220 0.2488; 0.7623 0.2288 0.7489; 0.7288 0.7377 0.7510; 0.7008 0.2780 0.2512; 0.7780 0.7992 0.2491"}}, "notes_on_the_results": {"doubts": ["The functionals differ more than twofold on the static permittivity along a (the most polarisable axis in PBEsol).", "In r²SCAN+rVV10 a vibration is so flat that the space group, and the directions of any tilts or polarisation, aren't settled."]}, "run_times": ["a search with the learned potential PET-MAD (20 atoms): 92 s on 16 vCPUs (Intel Xeon).", "PBEsol relaxation in VASP, 2 runs (20 atoms): 287 to 448 s each on 16 vCPUs (AMD EPYC, Intel Xeon).", "PBEsol forces on displaced atoms in VASP, 4 runs (20 atoms): 709 to 1,119 s each on 16 vCPUs (AMD EPYC, Intel Xeon).", "r²SCAN+rVV10 relaxation in VASP, 2 runs (20 atoms): 994 to 1,243 s each on 16 vCPUs (AMD EPYC).", "PBEsol permittivity and Born charges by perturbation theory in VASP, 2 runs (20 atoms): 554 to 1,284 s each on 16 vCPUs (AMD EPYC).", "r²SCAN+rVV10 forces on displaced atoms in VASP, 5 runs (20 atoms): 503 to 1,087 s each on 16 vCPUs (AMD EPYC).", "r²SCAN+rVV10 relaxation under constant forces in VASP (20 atoms): 1,286 s on 16 vCPUs (AMD EPYC).", "r²SCAN+rVV10 levels on a fine mesh in VASP (20 atoms): 543 s on 16 vCPUs (AMD EPYC).", "PBEsol relaxation under constant forces in VASP (20 atoms): 377 s on 16 vCPUs (AMD EPYC).", "PBEsol levels on a fine mesh in VASP, 2 runs (20 atoms): 168 to 278 s each on 16 vCPUs (AMD EPYC).", "LDA relaxation in VASP (20 atoms): 514 s on 16 vCPUs (AMD EPYC).", "LDA forces on displaced atoms in VASP, 3 runs (20 atoms): 481 to 584 s each on 16 vCPUs (AMD EPYC).", "LDA permittivity and Born charges by perturbation theory in VASP (20 atoms): 852 s on 16 vCPUs (AMD EPYC).", "LDA relaxation under constant forces in VASP (20 atoms): 338 s on 16 vCPUs (AMD EPYC).", "LDA levels on a fine mesh in VASP (20 atoms): 176 s on 16 vCPUs (Intel Xeon).", "HSE06 single point in VASP (20 atoms): 501 s on 32 vCPUs (AMD EPYC).", "dielectric-dependent hybrid single point in VASP (20 atoms): 378 s on 32 vCPUs (AMD EPYC)."]}